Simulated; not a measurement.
{"title": "Ga dissolved in hexagonal NbN", "series": ["Ga in conducting nitrides, between the sites", "Ga in conducting nitrides, on a metal's site", "Ga in conducting nitrides, on a non-metal's site", "Guests in hexagonal NbN, between the sites", "Guests in hexagonal NbN, on the N site", "Guests in hexagonal NbN, on the Nb site"], "method": "Plane-wave PAW DFT in our DFT code, in a neutral periodic cell of the ideal crystal, of fixed size, at 0 K, with no zero-point energy or spin–orbit coupling. The learned potential PET-OMat-S 1.0 proposed starting structures, and gives none of the values. r²SCAN relaxed them with quicker settings: a 2×2×2 k-mesh, a smearing of 0.2 eV, coarser grids, larger cores for a host's late metals, and plane waves that fade out around 390 eV. r²SCAN's energies are single points at those structures, on a 6×6×6 mesh (interpolated from a coarser one) with that cutoff at 510 eV and a search for lower electronic and magnetic states, and are extrapolated from a smearing of 0.1 eV to none. PBEsol, RPBE and optB86b-vdW gave single points on the coarse mesh, with spin only where r²SCAN has moments and with those structures stretched to each one's own lattice, and take r²SCAN's correction for the mesh.", "definitions": "A solution energy is that of putting one guest atom in the crystal, and is positive where that costs energy. The guest comes from orthorhombic (α) Ga. A removed host atom goes to a reservoir at either of two limits. Each is where the host meets that pure element (body-centred cubic Nb; N₂ gas) or, if that comes first, where the other element's vacancies cost nothing. Each method has its own limits, which are named as in r²SCAN. These are outer bounds, which ignore antisites, the host's other compounds and any that the guest would form. A relaxation volume is by how much the defect would swell the crystal at a fixed shape (which the bulk modulus also assumes), from the cell's pressure. The strain energy is roughly what that swelling would take off the solution energy, and hasn't been taken off. A route's highest saddle includes the making of any vacancy, and so is its activation energy in equilibrium, along its easiest direction. Routes and sites that aren't listed aren't compared, and may be lower.", "known_errors": "These solution energies haven't been checked against measurements. Interstitials' barriers in compounds haven't been checked against measurements. In compounds, activation energies were on average 51% off the measured ones, and 9 of 10 were too high. That misses our mark for the values. In tests, a final mesh 1.6 times as dense moved 9 solution energies by 0.03 eV on average (0.9% of their size, and 0.06 eV at most). Cells of twice the size moved 15 solution energies by 0.05 eV on average (1.4% of their size, and 0.19 eV at most). VASP in our DFT code's place moved 9 solution energies by 0.01 eV on average (0.3% of their size, and 0.03 eV at most).", "host": {"name": "hexagonal NbN", "structure": "WC type", "space_group": "P-6m2 (187)", "r²SCAN lattice constants, Å": [2.953, 2.953, 2.876], "r²SCAN bulk modulus, GPa": 332, "supercell": "128 sites, at least 11.5 Å from their images", "formation energy, eV per atom": {"r²SCAN": -1.33, "PBEsol": -1.33, "RPBE": -0.95, "optB86b-vdW": -1.34}, "r²SCAN mean Bader charges, e": {"Nb": 1.59, "N": -1.59}, "r²SCAN chemical potentials, in eV from the pure elements'": {"Nb-rich": {"Nb": 0.0, "N": -2.66}, "N-rich": {"Nb": -2.66, "N": 0.0}}}, "sites": {"on the Nb site": {"solution energy, eV": {"against pure Nb": {"r²SCAN": 4.36, "PBEsol": 4.01, "RPBE": 3.9, "optB86b-vdW": 4.08}, "Nb-rich": {"r²SCAN": 4.36, "PBEsol": 4.01, "RPBE": 3.9, "optB86b-vdW": 4.08}, "N-rich": {"r²SCAN": 1.7, "PBEsol": 1.35, "RPBE": 1.99, "optB86b-vdW": 1.41}}, "agreement": "r²SCAN, PBEsol, RPBE and optB86b-vdW put its value against pure Nb from 3.90 to 4.36 eV, a spread of 11% of r²SCAN's value.", "in r²SCAN": {"guest's nearest atoms' distances, Å": {"N": [2.3, 2.31, 2.32, 2.32, 2.33, 2.33], "Nb": [2.87, 2.88, 2.92, 2.92, 2.92, 2.92, 2.94, 2.94]}, "guest's Bader charge, e": 1.0, "guest's Bader volume, Å³": 10.5, "guest's moment, μB": 0.0, "relaxation volume, Å³": -0.4, "those distances in the perfect crystal, Å": {"N": [2.23, 2.23, 2.23, 2.23, 2.23, 2.23], "Nb": [2.88, 2.88]}, "guest's distance from the site, Å": 0.01, "largest move of a host atom, Å": 0.1, "strain energy of the fixed cell, eV": 0.0, "atoms around the guest (x y z from it, Å)": "N 1.50 -0.86 1.52; N 1.50 -0.87 -1.53; N -0.01 1.75 1.52; N -1.52 -0.87 1.52; N -0.01 1.75 -1.53; N -1.53 -0.87 -1.53; Nb -0.01 0.01 2.87; Nb -0.01 0.01 -2.88; Nb 2.92 0.00 0.00; Nb 1.45 -2.53 0.00; Nb 1.45 2.54 0.00; Nb -1.48 -2.52 0.00; Nb -2.94 0.00 0.00; Nb -1.47 2.54 0.00"}}, "on the N site": {"solution energy, eV": {"against pure N": {"r²SCAN": 7.93, "PBEsol": 7.68, "RPBE": 7.03, "optB86b-vdW": 7.71}, "Nb-rich": {"r²SCAN": 5.28, "PBEsol": 5.02, "RPBE": 5.12, "optB86b-vdW": 5.04}, "N-rich": {"r²SCAN": 7.93, "PBEsol": 7.68, "RPBE": 7.03, "optB86b-vdW": 7.71}}, "agreement": "r²SCAN, PBEsol, RPBE and optB86b-vdW put its value against pure N from 7.03 to 7.93 eV, a spread of 11% of r²SCAN's value.", "in r²SCAN": {"guest's nearest atoms' distances, Å": {"Nb": [2.36, 2.36, 2.36, 2.36, 2.36, 2.36], "N": [2.93, 2.93, 2.99, 2.99, 2.99, 2.99, 2.99, 2.99]}, "guest's Bader charge, e": -0.7, "guest's Bader volume, Å³": 13.1, "guest's moment, μB": 0.0, "relaxation volume, Å³": 12.6, "those distances in the perfect crystal, Å": {"Nb": [2.23, 2.23, 2.23, 2.23, 2.23, 2.23], "N": [2.88, 2.88]}, "guest's distance from the site, Å": 0.0, "largest move of a host atom, Å": 0.14, "strain energy of the fixed cell, eV": 0.12, "atoms around the guest (x y z from it, Å)": "Nb 1.58 0.91 -1.51; Nb 1.58 0.91 1.51; Nb 0.00 -1.82 -1.51; Nb 0.00 -1.82 1.51; Nb -1.58 0.91 -1.51; Nb -1.58 0.91 1.51; N 0.00 0.00 -2.93; N 0.00 0.00 2.93; N 2.99 0.02 0.00; N 1.48 -2.60 0.00; N 1.51 2.58 0.00; N -1.49 -2.60 0.00; N -1.51 2.58 0.00; N -2.99 0.02 0.00"}}, "added, as an interstitial": {"solution energy, eV": {"r²SCAN": 9.61, "PBEsol": 9.54, "RPBE": 9.44, "optB86b-vdW": 9.54}, "agreement": "r²SCAN, PBEsol, RPBE and optB86b-vdW put it from 9.44 to 9.61 eV, a spread of 2% of r²SCAN's value.", "in r²SCAN": {"form": "The guest lies off the sites, 1.7 Å from the nearest.", "guest's nearest atoms' distances, Å": {"N": [1.87, 1.87, 1.87], "Nb": [2.39, 2.39, 2.39, 2.39, 2.39, 2.39]}, "guest's Bader charge, e": 0.37, "guest's Bader volume, Å³": 9.1, "guest's moment, μB": 0.0, "relaxation volume, Å³": 17.5, "atoms around the guest (x y z from it, Å)": "N -1.62 0.94 0.00; N 1.62 0.93 0.00; N 0.00 -1.87 0.00; Nb -1.59 -0.92 1.53; Nb 0.00 1.84 1.53; Nb 1.60 -0.92 1.53; Nb 0.00 1.84 -1.53; Nb -1.59 -0.92 -1.53; Nb 1.60 -0.92 -1.53; N -1.49 0.86 2.90; N 0.00 -1.73 2.90; N 1.50 0.86 2.90; N -1.49 0.86 -2.90; N 0.00 -1.73 -2.90; N 1.50 0.86 -2.90; N 0.00 3.43 0.00; N -2.97 -1.72 0.00; N 2.98 -1.72 0.00", "strain energy of the fixed cell, eV": 0.23}}}, "compared": {"Nb-rich": {"lowest of these sites": {"r²SCAN": "Nb site", "PBEsol": "Nb site", "RPBE": "Nb site", "optB86b-vdW": "Nb site"}, "each route's highest saddle over the guest on its lowest site, eV": {"as an interstitial": {"r²SCAN": 7.6, "PBEsol": 7.76, "RPBE": 7.53, "optB86b-vdW": 7.63}, "by Nb vacancies": {"r²SCAN": 5.78, "PBEsol": 6.08, "RPBE": 5.18, "optB86b-vdW": 6.03}, "by N vacancies": {"r²SCAN": 5.84, "PBEsol": 5.63, "RPBE": 5.6, "optB86b-vdW": 5.6}}, "lowest of these routes": {"r²SCAN": "by Nb vacancies", "PBEsol": "by N vacancies", "RPBE": "by Nb vacancies", "optB86b-vdW": "by N vacancies"}}, "N-rich": {"lowest of these sites": {"r²SCAN": "Nb site", "PBEsol": "Nb site", "RPBE": "Nb site", "optB86b-vdW": "Nb site"}, "each route's highest saddle over the guest on its lowest site, eV": {"as an interstitial": {"r²SCAN": 10.25, "PBEsol": 10.42, "RPBE": 9.44, "optB86b-vdW": 10.3}, "by Nb vacancies": {"r²SCAN": 3.12, "PBEsol": 3.42, "RPBE": 3.27, "optB86b-vdW": 3.36}, "by N vacancies": {"r²SCAN": 13.82, "PBEsol": 13.61, "RPBE": 11.33, "optB86b-vdW": 13.61}}, "lowest of these routes": {"r²SCAN": "by Nb vacancies", "PBEsol": "by Nb vacancies", "RPBE": "by Nb vacancies", "optB86b-vdW": "by Nb vacancies"}}}, "run_times": ["r²SCAN relaxation of the perfect supercell, in our DFT code (128 atoms): 78 s on 16 vCPUs (AMD EPYC).", "r²SCAN single points at the full cutoff, on the fine mesh with a search for lower electronic states, and on the coarse mesh, in our DFT code (128 atoms): 542 s on 16 vCPUs (AMD EPYC).", "single points in PBEsol, RPBE, optB86b-vdW, in our DFT code (128 atoms): 111 s on 8 vCPUs (AMD EPYC).", "relaxations of a reference crystal or molecule in each functional, in our DFT code, 8 runs (1 to 8 atoms): 7 to 79 s each on 8 vCPUs (AMD EPYC).", "a search for single sites' forms with the learned potential PET-OMat-S 1.0, which only proposes structures, 2 runs (128 atoms): 46 to 60 s each on 4 vCPUs (Intel Xeon).", "r²SCAN relaxations of one site, in our DFT code, 2 runs (128 atoms): 84 to 113 s each on 8 vCPUs (AMD EPYC 9755).", "r²SCAN single points at the full cutoff, on the fine mesh with a search for lower electronic states, and on the coarse mesh, in our DFT code, 6 runs (128 to 129 atoms): 32 to 47 s each on one H100.", "single points in PBEsol, RPBE, optB86b-vdW, in our DFT code, 3 runs (128 to 129 atoms): 10 to 23 s each on one H100.", "a search for forms and paths with the learned potential PET-OMat-S 1.0, which only proposes structures, 2 runs (129 atoms): 1,431 to 1,759 s each on 8 vCPUs (Intel Xeon).", "a stretch of the search for the lowest path, which is many r²SCAN relaxations and elastic bands, in our DFT code (129 atoms): 357 s on one H100."]}